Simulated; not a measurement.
{"formula": "ScVFe2", "space_group": "P4/mmm", "property": "Bader charges", "method": {"name": "r²SCAN, with Bader's analysis of the density", "program": "our DFT code", "known_error": "In our tests on over 100 crystals, our DFT code's and VASP's mean charges of an element differed by 0.01 e in the median, and by about 0.3 e at most, in perchlorates, where our DFT code's match a calculation with all the electrons."}, "notes": ["A Bader charge is not an oxidation state: in a salt it's usually smaller, and in an alloy it also counts how the atoms share the space.", "Our own script averages the atoms' charges, and gives any maximum of the density on a bond between two like atoms of a non-metal or metalloid to those atoms.", "Electrons between the atoms, as in an electride, count as an atom's unless the density has a maximum there.", "The remaining notes are on the crystal's structure and ground state.", "r²SCAN puts the magnetic metals Cr, Fe and Co too low in energy beside many of their compounds, so one that has been made can seem unstable, most of all where that element is among its competing phases.", "r²SCAN can give a metal moments that are too large, or that the real one lacks, and can choose the wrong order."], "values": {"mean_charges_e": {"Sc": 1.35, "V": 0.76, "Fe": -1.06}, "mean_basin_volumes_Å3": {"Sc": 11.2, "V": 11.2, "Fe": 17.9}}, "structure": {"cell": {"a": 3.019, "c": 6.39}, "sites": [["Sc", "1a", 0, 0, 0], ["V", "1b", 0, 0, 0.5], ["Fe", "2h", 0.5, 0.5, 0.2846]], "relaxed_in": "r²SCAN", "starting_structure": "a calculated one from the Alexandria database"}, "ground_state": {"method": "r²SCAN", "program": "our DFT code", "energy_above_hull_meV_per_atom": 126, "magnetic_order": "ferrimagnetic"}, "run_times": {"this_property": ["Our DFT code, r²SCAN single point with Bader charges (4 atoms, 3,388 k-points, spin-polarised): 58 s on 4 vCPUs (AMD EPYC)."]}}